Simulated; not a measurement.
{"formula": "Zn2SnO4", "space_group": "Cmmm", "property": "Seebeck coefficient against doping and temperature", "of": {"carriers": "electrons"}, "method": {"name": "Boltzmann equation at a constant relaxation time, on HSE06's bands with spin–orbit coupling, as our own script fitted them to its levels and r²SCAN's", "program": "The DFT code and BoltzTraP2 26.3.1"}, "notes": ["BoltzTraP2 interpolated the bands from 343 k-points that symmetry leaves distinct, and misses further points near the edges by about 1 meV.", "Each mass is that of one parabolic band with as many electrons and the same conductivity or Seebeck coefficient.", "The values without an axis are for grains of all orientations side by side.", "While one sign of carrier conducts, the coefficient depends on how the relaxation time changes with energy, and not on its length. The second set of values has scattering in proportion to the density of states, which in doped crystals missed measurements by more, nearly always falling short, and sometimes had the wrong sign.", "The highest power factor is sought among the dopings of 10¹⁷ to 10²¹ per cm³ that give the coefficient the carriers' own sign, and leave the Fermi level within 0.5 eV of the gap.", "Doping only moves the Fermi level in the static crystal's bands, which is crude at 10²¹ per cm³. Phonon drag and polarons are left out, and whether the crystal can be so doped or so heated isn't calculated.", "The remaining notes are on the crystal's structure and ground state.", "The gap of an oxide of Zn, Cd, In or tetravalent Sn in r²SCAN is often half the real one."], "caution": "Some of these results are doubtful; see the notes after them.", "values": {"net_doping_per_cm3": [1e+18, 1e+19, 1e+20, 1e+21], "seebeck_coefficient_microvolt_per_K": {"300 K": [-310, -134, -35, null], "600 K": [-400, -210, -68, null], "900 K": [-454, -260, -99, null]}, "seebeck_coefficient_with_scattering_by_density_of_states_microvolt_per_K": {"300 K": [-261, -97, -18, null], "600 K": [-350, -165, -39, null], "900 K": [-402, -211, -60, null]}, "seebeck_coefficient_by_axis_microvolt_per_K": {"a": {"300 K": [-309, -133, -34, null], "600 K": [-399, -209, -68, null], "900 K": [-452, -259, -98, null]}, "b": {"300 K": [-311, -134, -35, null], "600 K": [-400, -210, -68, null], "900 K": [-454, -260, -99, null]}, "c": {"300 K": [-310, -134, -35, null], "600 K": [-400, -210, -69, null], "900 K": [-454, -260, -99, null]}}, "conductivity_over_relaxation_time_1e18_per_ohm_m_s": {"300 K": [0.12, 1.1, 10, null], "600 K": [0.11, 1.1, 10, null], "900 K": [0.11, 1.1, 9.9, null]}, "conductivity_over_relaxation_time_by_axis_1e18_per_ohm_m_s": {"a": {"300 K": [0.11, 1.1, 9.9, null], "600 K": [0.11, 1.1, 9.8, null], "900 K": [0.11, 1.1, 9.6, null]}, "b": {"300 K": [0.12, 1.2, 11, null], "600 K": [0.12, 1.2, 11, null], "900 K": [0.11, 1.1, 10, null]}, "c": {"300 K": [0.11, 1.1, 9.9, null], "600 K": [0.11, 1.1, 9.8, null], "900 K": [0.1, 1.0, 9.6, null]}}, "fermi_level_above_the_conduction_band_bottom_eV": {"300 K": [-0.02, 0.06, 0.31, null], "600 K": [-0.11, 0.03, 0.3, null], "900 K": [-0.21, -0.02, 0.28, null]}, "conductivity_mass_in_electron_masses": {"300 K": [0.24, 0.25, 0.28, null], "600 K": [0.25, 0.26, 0.28, null], "900 K": [0.26, 0.26, 0.29, null]}, "seebeck_mass_in_electron_masses": {"300 K": [0.24, 0.24, 0.25, null], "600 K": [0.24, 0.24, 0.25, null], "900 K": [0.24, 0.25, 0.25, null]}, "highest_power_factor_over_relaxation_time_1e10_W_per_m_K2_s": {"300 K": 2.0, "600 K": 5.6, "900 K": 10}, "doping_at_that_power_factor_per_cm3": {"300 K": 1e+19, "600 K": 3e+19, "900 K": 5e+19}, "seebeck_coefficient_at_that_power_factor_microvolt_per_K": {"300 K": -134, "600 K": -135, "900 K": -134}, "gap_of_these_bands_eV": 2.49}, "structure": {"cell": {"a": 5.701, "b": 8.912, "c": 3.222}, "sites": [["Zn", "4i", 0, 0.163, 0], ["Sn", "2c", 0.5, 0, 0.5], ["O", "4g", 0.2533, 0, 0], ["O", "4j", 0, 0.2759, 0.5]], "relaxed_in": "r²SCAN", "starting_structure": "a guess, made by putting other elements into another crystal's structure, and relaxing or resizing it with learned potentials"}, "ground_state": {"method": "r²SCAN", "program": "dft", "energy_above_hull_meV_per_atom": 51, "magnetic_order": "none"}, "notes_on_the_results": {"notes": ["The bands are r²SCAN's, corrected by a fit to HSE06's own levels at 63 k-points. Near the edges the fit misses a point that is left out of it by about 2 meV, on average.", "The bands have a gap of 2.49 eV, against a gap of 1.33 eV in r²SCAN with spin–orbit coupling.", "Within 0.3 eV of their bottom, the conduction bands have minima at Γ (one valley).", "A null Seebeck coefficient at one doping is where the Fermi level would lie over 0.5 eV beyond the gap, which wasn't calculated.", "The remaining notes are on the crystal's structure and ground state.", "Another structure of this formula, one from the Materials Project in space group Imma, lies 32 meV per atom below the crystal."], "on_the_method": {"known_error": "In our only tests with gaps over 1 eV in r²SCAN, on three oxides and TiCoSb, whose gaps reach 2.2 eV, it fell short of all 14 measured coefficients, typically by a third."}}, "run_times": {"this_property": ["r²SCAN+SOC single point with band energies, 2 runs (7 atoms, 120 k-points): 10 s (bands at 92 k-points) and 19 s (bands at 222 k-points) on 16 vCPUs (AMD EPYC).", "r²SCAN+SOC single point with band energies, 4 runs (7 atoms, 120 k-points): from 12 s (bands at 24 k-points) to 16 s (bands at 40 k-points) on 4 vCPUs (AMD EPYC), summing to 52 s.", "Gaussian-process model of a hybrid's correction to the bands, 3 runs: 1 to 2 s each on 4 vCPUs (Intel Xeon), summing to 5 s.", "HSE06+SOC single point with band energies, 2 runs (7 atoms, 90 k-points, light settings): 53 s (bands at 22 k-points) and 65 s (bands at 17 k-points) on 16 vCPUs (AMD EPYC).", "BoltzTraP2, band interpolation and Boltzmann transport (7 atoms, 7 bands, 343 irreducible k-points): 9 s on 4 vCPUs (Intel Xeon).", "BoltzTraP2, band interpolation and search for valleys (7 atoms, 7 bands, 343 irreducible k-points): 4 s on 4 vCPUs (Intel Xeon).", "Together these used 44 vCPU-minutes."]}}